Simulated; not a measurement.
{"formula": "Ca4Y3S8", "space_group": "C2/m", "property": "orbital make-up of the electronic states", "method": {"name": "r²SCAN, with Löwdin's projections of the states", "program": "our DFT code", "known_error": "In our tests on 61 crystals, our DFT code and VASP agreed within 0.05 eV on a centre and 1 point on a share nine times in ten, but another choice of orbitals often changes a share by 10 to 60% of itself, and typically moves a centre by 0.1 eV, or by 0.3 for an early metal's d and 0.7 for a metal's p."}, "notes": ["Our DFT code projects the states on free atoms' orbitals, made orthogonal by Löwdin's method, and our own script averages over energy, so counts and shares are approximate.", "A shell's centre is the mean energy of the middle 80% of its filled states, over all its element's atoms, and its marks are the means around their 10% and 90% points. Its count includes its share of the bonds, so a formally empty shell has one too.", "Energies are from the Fermi level, and states are counted down to −17 eV. A shell may have gaps between its marks, so its centre is a mean and needn't be a level. Weight in a distant band can pull a mark far out, and the centre too.", "Densities of states are of both spins, and are converged to about 5%, except beside narrow peaks and in dips. Those at the Fermi level are averaged over about 0.1 eV, so beside a steep edge they take in its tail.", "The rest of the states lies in shells that aren't named, such as most elements' outer s, or in no orbital, as between the atoms. Most metals' empty p shells aren't projected on, so their neighbours' counts and shares take in part of that weight.", "The empty d shell of Ca is projected on for the shares, and not for the counts.", "The d shells of Ca and Y are wide enough to take in part of the neighbours' states, so their weight in the filled states and at the Fermi level can be too high."], "structure": {"cell": {"a": 11.134, "b": 11.19, "c": 7.902, "beta": 134.59}, "sites": [["Ca", "2a", 0, 0, 0], ["Ca", "2d", 0, 0.5, 0.5], ["Ca", "4e", 0.25, 0.25, 0], ["Y", "2b", 0, 0.5, 0], ["Y", "4f", 0.25, 0.25, 0.5], ["S", "4g", 0, 0.2519, 0], ["S", "4h", 0, 0.2514, 0.5], ["S", "4i", 0.2526, 0, 0.506], ["S", "4i", 0.259, 0, 0.0079]], "relaxed_in": "r²SCAN", "starting_structure": "a calculated one from the Alexandria database"}, "values": {"filled_shells": {"Y 4d": {"electrons_per_atom": 1.9, "centre_eV": null, "lower_mark_eV": null, "upper_mark_eV": -1.0}, "S 3p": {"electrons_per_atom": 5.1, "centre_eV": -4.08, "lower_mark_eV": -5.4, "upper_mark_eV": -2.8}}, "states_at_the_fermi_level_per_eV_per_atom": 0.16, "mean_states_per_eV_per_atom_in_ranges_from_the_fermi_level": {"−1.5 to 0 eV": 0.044, "−0.3 to 0 eV": 0.14, "0 to 0.3 eV": 0.19, "0 to 1.5 eV": 0.28}, "shares_at_the_fermi_level_percent": {"Y 4d": 66, "Ca 3d": 23, "S 3p": 6, "the rest": 5}, "states_at_the_fermi_level_per_eV_per_atom_of_its_element": {"Ca 3d": 0.14, "Y 4d": 0.54, "S 3p": 0.019}}, "ground_state": {"method": "r²SCAN", "program": "our DFT code", "energy_above_hull_meV_per_atom": 51, "magnetic_order": "none"}, "notes_on_the_results": {"notes": ["Part of Y 4d lies far down, among the s bands, which pull its lower mark down to −12.6 eV, and can pull its centre too, which comes out at −4.90 eV, so neither is given as a value.", "Within 1.5 eV of the Fermi level the density of states, per eV and atom and averaged over about 0.1 eV, is highest (0.48) at the upper end of that range. Unaveraged, it is under 0.002, as in a gap or a very light band, from about −2.19 to −0.74 eV."]}, "run_times": {"this_property": ["Our DFT code, r²SCAN single point with density of states, 2 runs (15 atoms, 252 k-points, 1,200-point k-mesh for the density of states): 61 to 70 s each on 16 vCPUs (AMD EPYC).", "Of these, the runs added for the analysis of the shells (methods run: r²SCAN) used 16 vCPU-minutes.", "Of these, the runs added for the analysis of the Fermi level (methods run: r²SCAN) used 19 vCPU-minutes.", "A calculation may also rest on runs that weren't added for it."]}}